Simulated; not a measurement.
{"formula": "TmAcW2N6", "space_group": "C2/c", "property": "effective masses", "method": {"name": "r²SCAN without spin–orbit coupling or phonons, as the bare bands' conductivity masses, averaged over each edge's carriers at 300 K", "program": "Our DFT code and BoltzTraP2 26.3.1", "known_error": "We have no test with 4f electrons in the core, and in our tests against HSE06 with spin–orbit coupling, r²SCAN's mean masses were 8% off for the electrons of 12 semiconductors and 13% off for the holes of nine, which were mostly too light."}, "notes": ["A carrier's mass is the harmonic mean over directions.", "The distance to the next band is the least at one k-point, among the states within 0.1 eV of the edge.", "Spin–orbit coupling on its heavy atoms can change the masses markedly.", "Real 4f levels, which are left out, can lie within the gap, and then take the place of a band edge.", "Coordinates of k are in the reciprocal axes of the conventional cell.", "The remaining notes are on the crystal's structure and ground state.", "Tm is calculated as trivalent, with its 4f electrons held in the core, so their moment and levels are left out. Its PAW file is pslibrary's, regenerated with an added f projector that was set by agreement with VASP.", "Tm's empty 4f level may really lie below the conduction band, and narrow the gap.", "The gap in r²SCAN is usually too narrow, unless a real 4f level lies inside it.", "The ground state's values with spin–orbit coupling are our DFT code's without it, plus the changes that VASP finds in r²SCAN, since our DFT code can't add it with our PAW files that hold 4f electrons in the core."], "values": {"electron_mass_mₑ": 2.5, "electron_masses_by_direction_mₑ": {"at 20° from [10−1]": 2.0, "along b": 2.5, "at 11° from [101]": 3.5}, "electron_density_of_states_mass_mₑ": 3.8, "effective_density_of_conduction_states_at_300_K_per_cm3": 1.9e+20, "conduction_bottom_at": "near k = (0.15, 0, −0.38)", "distance_to_the_next_conduction_band_eV": 0.0, "hole_mass_mₑ": 1.3, "hole_masses_by_direction_mₑ": {"at 23° from [10−1]": 0.76, "along b": 1.5, "at 9° from [101]": 2.8}, "hole_density_of_states_mass_mₑ": 1.3, "effective_density_of_valence_states_at_300_K_per_cm3": 3.6e+19, "valence_top_at": "Γ", "distance_to_the_next_valence_band_eV": 0.25}, "structure": {"cell": {"a": 10.689, "b": 9.951, "c": 6.102, "beta": 106.55}, "sites": [["Tm", "4e", 0, 0.0866, 0.25], ["Ac", "4e", 0, 0.6903, 0.25], ["W", "8f", 0.2135, 0.4088, 0.2801], ["N", "8f", 0.107, 0.0965, 0.6345], ["N", "8f", 0.1424, 0.2484, 0.1853], ["N", "8f", 0.1467, 0.4818, 0.5163]], "relaxed_in": "r²SCAN", "starting_structure": "a calculated one from the Alexandria database"}, "ground_state": {"method": "r²SCAN", "program": "our DFT code", "energy_above_hull_meV_per_atom": 0, "magnetic_order_without_4f_moments": "none"}, "run_times": {"this_property": ["Our DFT code, r²SCAN single point with band energies, 6 runs (20 atoms, 36 k-points): from 15 s (bands at 55 k-points) to 89 s (bands at 320 k-points) on 16 vCPUs (Intel Xeon), summing to 4.8 min.", "BoltzTraP2, band interpolation and Boltzmann transport (20 atoms, 8 bands, 623 irreducible k-points): 25 s on 4 vCPUs (AMD EPYC).", "Together these used 78 vCPU-minutes."]}}